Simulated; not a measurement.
{"formula": "Fr2Na3Br5", "space_group": "C2/m", "property": "refractive index and optical absorption", "method": {"name": "r²SCAN+rVV10 by independent particles, moved to HSE06's gap, without excitons, local fields, phonons or spin–orbit coupling", "program": "dft", "known_error": "In our tests on 54 crystals with direct gaps over 1.2 eV, it missed the refractive index measured below the gap by 3% on average, while Abbe numbers were about a quarter too high, and absorption near the edge was often only half the measured."}, "notes": ["The onsets rest on HSE06's gap, which is too narrow in such halides, and leave out excitons, which lower a real edge and so take back part of that error. In our tests on five, that gap lay from 1.5 eV under the measured edge of absorption to 0.3 above it.", "The remaining notes are on the crystal's structure and ground state.", "Nearly all the compounds of Fr from which the hull is built are copies of like elements' compounds, so a missing competing phase is likelier than usual.", "The gap of a halide in r²SCAN+rVV10 is typically 25 to 35% too narrow, by our tests.", "With spin–orbit coupling a gap in r²SCAN+rVV10 is usually too narrow, so it needn't be nearer the real one than the gap without."], "caution": "Some of these results are doubtful; see the notes after them.", "values": {"refractive_index_at_long_wavelengths": 1.68, "electronic_permittivity": 2.83, "refractive_index_at_589_nm": 1.71, "birefringence_at_long_wavelengths": 0.006, "birefringence_at_589_nm": 0.007, "abbe_number": 36, "onset_of_direct_absorption_at_1_per_μm_eV": 5.09, "onset_above_band_gap_eV": 0.13, "onset_of_direct_absorption_at_10_per_μm_eV": 6.12, "direct_absorption_at_589_nm_per_μm": 0, "efficiency_of_an_ideal_solar_cell_0.5_μm_thick_by_direct_absorption_percent": 0.0}, "structure": {"cell": {"a": 16.142, "b": 4.633, "c": 11.408, "beta": 124.78}, "sites": [["Fr", "4i", 0.1761, 0, 0.7722], ["Na", "2a", 0, 0, 0], ["Na", "4i", 0.3835, 0, 0.6198], ["Br", "2d", 0, 0.5, 0.5], ["Br", "4i", 0.1879, 0, 0.3178], ["Br", "4i", 0.4286, 0, 0.0918]], "relaxed_in": "r²SCAN+rVV10", "starting_structure": "a guess, made by putting other elements into another crystal's structure, with its cell estimated from like compounds, by learned potentials and a fit to DFT's volumes"}, "ground_state": {"method": "r²SCAN+rVV10", "program": "dft", "energy_above_hull_meV_per_atom": 46, "magnetic_order": "none"}, "notes_on_the_results": {"notes": ["Every transition is moved up by 0.61 eV, which makes the least direct gap 4.97 eV, as in HSE06. That is also its band gap, to within 0.02 eV.", "The transition across r²SCAN+rVV10's least direct gap, at Γ, is allowed: its Kane energy 2|p|²/m is 1.72 eV, as a mean over polarisations. Another strong transition lies only 0.13 eV higher, and isn't counted.", "Some polarisation reaches 1 per μm at 4.99 eV, and at 5.28 eV all of them do, a spread of 0.29 eV. The first polarisation lies at 14° from c and the last along b, 90° apart.", "Up to 12 eV, the mean ε₂, smoothed by 0.1 eV, has peaks of 3.5 at 8.3 eV and 4.0 at 10.3 eV.", "Spin–orbit coupling, which is left out, narrows the least direct gap by 0.15 eV, and may move the onsets by as much."]}, "run_times": {"this_property": ["HSE06 single point with band energies (10 atoms, 24 k-points, bands at 4 k-points): 10 s on 16 vCPUs (Intel Xeon).", "r²SCAN+rVV10 single point with independent-particle optics, 2 runs (10 atoms, 60 k-points): 76 s (1 k-point for the optics, 29 empty bands) and 14 min (60 empty bands, k·p interpolation between the k-points) on 4 vCPUs (Intel Xeon).", "Together these used 65 vCPU-minutes."]}}